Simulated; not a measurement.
{"formula": "Ag2GaBS4", "space_group": "I-4", "property": "effective masses", "method": {"name": "r²SCAN without spin–orbit coupling or phonons, as the bare bands' conductivity masses, averaged over each edge's carriers at 300 K", "program": "The DFT code and BoltzTraP2 26.3.1", "known_error": "In our tests against HSE06 with spin–orbit coupling, r²SCAN's mean masses were 8% off for the electrons of 12 semiconductors and 13% off for the holes of nine, which were mostly too light."}, "notes": ["A carrier's mass is the harmonic mean over directions.", "The distance to the next band is the least at one k-point, among the states within 0.1 eV of the edge.", "Coordinates of k are in the reciprocal axes of the conventional cell.", "The remaining notes are on the crystal's structure and ground state.", "r²SCAN puts Cu's and Ag's filled d levels too high, so such a compound's gap is typically 0.6 to 1.1 eV too narrow, and can close."], "structure": {"cell": {"a": 5.612, "c": 9.538}, "sites": [["Ag", "2a", 0, 0, 0], ["Ag", "2c", 0, 0.5, 0.25], ["Ga", "2b", 0, 0, 0.5], ["B", "2d", 0, 0.5, 0.75], ["S", "8g", 0.1852, 0.2802, 0.637]], "relaxed_in": "r²SCAN", "starting_structure": "a calculated one from the Alexandria database"}, "values": {"electron_mass_mₑ": 0.23, "electron_masses_by_direction_mₑ": {"in the ab plane": 0.23, "along c": 0.22}, "electron_density_of_states_mass_mₑ": 0.22, "effective_density_of_conduction_states_at_300_K_per_cm3": 2.6e+18, "conduction_bottom_at": "Γ", "distance_to_the_next_conduction_band_eV": 0.58, "hole_mass_mₑ": 1.0, "hole_masses_by_direction_mₑ": {"in the ab plane": 0.84, "along c": 2.0}, "hole_density_of_states_mass_mₑ": 2.5, "effective_density_of_valence_states_at_300_K_per_cm3": 1e+20, "valence_top_at": "near k = (0.57, 0.02, 0.02)", "distance_to_the_next_valence_band_eV": 0.48}, "ground_state": {"method": "r²SCAN", "program": "dft", "energy_above_hull_meV_per_atom": 20, "magnetic_order": "none"}, "run_times": {"this_property": ["r²SCAN single point with band energies, 3 runs (8 atoms, 4×4×4 k-mesh): from 4 s (bands at 1 k-point) to 10 s (bands at 67 k-points) on 4 vCPUs (AMD EPYC), summing to 23 s.", "r²SCAN single point with band energies, 4 runs (8 atoms, 4×4×4 k-mesh): from 10 s (bands at 320 k-points) to 14 s (bands at 288 k-points) on 16 vCPUs (AMD EPYC), summing to 46 s.", "BoltzTraP2, band interpolation and Boltzmann transport (8 atoms, 4 bands, 651 irreducible k-points): 49 s on 4 vCPUs (AMD EPYC).", "Together these used 17 vCPU-minutes."]}}